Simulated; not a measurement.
{"formula": "Na2MoF6", "space_group": "P4_2/mnm", "property": "Bader charges", "method": {"name": "r²SCAN+U (U = 2.7 eV on Mo), with Bader's analysis of the density", "program": "our DFT code", "known_error": "In our tests on over 100 crystals, our DFT code's and VASP's mean charges of an element differed by 0.01 e in the median, and by about 0.3 e at most, in perchlorates, where our DFT code's match a calculation with all the electrons."}, "notes": ["A Bader charge is not an oxidation state: in a salt it's usually smaller, and in an alloy it also counts how the atoms share the space.", "Our own script averages the atoms' charges, and gives any maximum of the density on a bond between two like atoms of a non-metal or metalloid to those atoms.", "The remaining notes are on the crystal's structure and ground state.", "The gap in r²SCAN+U may be too narrow, but a U on Mo or W can also open a gap in a crystal that is really a metal.", "r²SCAN+U can choose the wrong magnetic order, or give one to a crystal that really has none."], "caution": "The crystal's structure or ground state is in some doubt; see the notes after the results.", "values": {"mean_charges_e": {"Na": 0.91, "Mo": 2.64, "F": -0.74}, "mean_basin_volumes_Å3": {"Na": 8.2, "Mo": 10.7, "F": 16.6}}, "structure": {"cell": {"a": 4.989, "c": 10.182}, "sites": [["Na", "4e", 0, 0, 0.3352], ["Mo", "2a", 0, 0, 0], ["F", "4f", 0.2764, 0.2764, 0], ["F", "8j", 0.3167, 0.3167, 0.3529]], "relaxed_in": "r²SCAN+U (U = 2.7 eV on Mo)", "starting_structure": "a calculated one from the Alexandria database"}, "ground_state": {"method": "r²SCAN+U", "program": "our DFT code", "energy_above_hull_meV_per_atom": 0, "magnetic_order": "ferromagnetic", "kind_of_order_is_decided_in_this_method": false}, "notes_on_the_results": {"notes": ["The remaining notes are on the crystal's structure and ground state.", "The magnetic order is undecided, since the lowest states are too close to rank with confidence."]}, "run_times": {"this_property": ["Our DFT code, r²SCAN+U single point with Bader charges (18 atoms, 144 k-points, spin-polarised): 28 s on 4 vCPUs (AMD EPYC)."]}}